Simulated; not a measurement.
{"formula": "SrGaF6", "space_group": "Fm-3m", "property": "orbital make-up of the electronic states", "method": {"name": "r²SCAN, with Löwdin's projections of the states", "program": "our DFT code", "known_error": "In our tests on 61 crystals, our DFT code and VASP agreed within 0.05 eV on a centre and 1 point on a share nine times in ten, but another choice of orbitals often changes a share by 10 to 60% of itself, and typically moves a centre by 0.1 eV, or by 0.3 for an early metal's d and 0.7 for a metal's p."}, "notes": ["Our DFT code projects the states on free atoms' orbitals, made orthogonal by Löwdin's method, and our own script averages over energy, so counts and shares are approximate.", "A shell's centre is the mean energy of the middle 80% of its filled states, over all its element's atoms, and its marks are the means around their 10% and 90% points. Its count includes its share of the bonds, so a formally empty shell has one too.", "What a shell has below the lowest energy that is counted, as in the 2s bands of N, O and F, is left out, so its count can be short.", "Energies are from the Fermi level, and states are counted down to −12 eV, or −17 for Ga 4s. A shell may have gaps between its marks, so its centre is a mean and needn't be a level. Weight in a distant band can pull a mark far out, and the centre too.", "Densities of states are of both spins, and are converged to about 5%, except beside narrow peaks and in dips. Those at the Fermi level are averaged over about 0.1 eV, so beside a steep edge they take in its tail.", "Most metals' empty p shells aren't projected on, so their neighbours' counts and shares take in part of that weight.", "The empty d shell of Sr is projected on for the shares, and not for the counts.", "The d shell of Sr is wide enough to take in part of the neighbours' states, so its weight at the Fermi level can be too high.", "The remaining notes are on the crystal's structure and ground state.", "r²SCAN can give a metal moments that are too large, or that the real one lacks, and can choose the wrong order."], "caution": "The crystal's structure or ground state is in some doubt; see the notes after the results.", "values": {"filled_shells": {"Ga 4s": {"electrons_per_atom": 0.4, "centre_eV": -4.54, "lower_mark_eV": -4.7, "upper_mark_eV": -4.4}, "Ga 4p": {"electrons_per_atom": 0.5, "centre_eV": -2.6, "lower_mark_eV": -2.9, "upper_mark_eV": -1.3}, "F 2p": {"electrons_per_atom": 5.6, "centre_eV": -1.19, "lower_mark_eV": -3.1, "upper_mark_eV": -0.4}}, "states_at_the_fermi_level_per_eV_per_atom": 1.35, "mean_states_per_eV_per_atom_in_ranges_from_the_fermi_level": {"−1.5 to 0 eV": 2.0, "−0.3 to 0 eV": 0.81, "0 to 0.3 eV": 0.44, "0 to 1.5 eV": 0.089}, "shares_at_the_fermi_level_percent": {"F 2p": 99}, "states_at_the_fermi_level_per_eV_per_atom_of_its_element": {"Sr 4d": 0.028, "Ga 4s": 0.0, "Ga 4p": 0.004, "F 2p": 1.78}}, "structure": {"cell": {"a": 8.581}, "sites": [["Sr", "4a", 0, 0, 0], ["Ga", "4b", 0.5, 0.5, 0.5], ["F", "24e", 0.281, 0, 0]], "relaxed_in": "r²SCAN", "starting_structure": "a calculated one from the Alexandria database"}, "ground_state": {"method": "r²SCAN", "program": "our DFT code", "energy_above_hull_meV_per_atom": 187, "magnetic_order": "ferromagnetic", "kind_of_order_is_decided_in_this_method": false}, "notes_on_the_results": {"notes": ["Within 1.5 eV of the Fermi level the density of states, per eV and atom and averaged over about 0.1 eV, is highest (3.87) at −0.55 eV. It stays above half of that from −1.23 to −0.38 eV. Within 1.5 eV of the Fermi level it is lowest (0.000) at the upper end of that range.", "The remaining notes are on the crystal's structure and ground state.", "The magnetic order is undecided, since the lowest states are too close to rank with confidence.", "The crystal's carriers and moments are those of holes in its anions' p bands. A functional without exact exchange spreads such holes too far, and so can a hybrid on the same symmetric structure. A real crystal would probably trap them, on single anions or in bonds between two, and not be a magnetic metal."]}, "run_times": {"this_property": ["Our DFT code, r²SCAN single point with density of states, 2 runs (8 atoms, 7×7×7 k-mesh, 13×13×13 k-mesh for the density of states, spin-polarised): 12 to 13 s each on 16 vCPUs (AMD EPYC).", "Of these, the runs added for the analysis of the shells (methods run: r²SCAN) used 3.2 vCPU-minutes.", "Of these, the runs added for the analysis of the Fermi level (methods run: r²SCAN) used 3.5 vCPU-minutes.", "A calculation may also rest on runs that weren't added for it."]}}